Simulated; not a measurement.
{"material": "amorphous SiO₂/largely crystalline HfO₂ with an oxide layer of 50% Ce and 50% W", "family": "dipole layers between amorphous silica and largely crystalline hafnia", "design": {"dopant": "Ce", "codopant": "W", "share": 50}, "added_cations_1e14_per_cm2": {"Ce": 3.63, "W": 3.63}, "method": "Learned potentials made this structure. NEP89 quenched the two films, and PET-MAD relaxed them, and then, with every mass set to 25 u, melted the middle of the stack at 5000 K, held it at 3200 K for 4.5 ps, cooled it to 1400 K in 9 ps and then to 100 K, and relaxed it. r²SCAN at 500 eV (PAW, Γ point, dipole correction) then relaxed it for up to 12 steps, towards 0.12 eV/Å. Atoms tagged 0 stayed where the potentials put them, and those tagged 2 moved as one body. The undoped stacks' and crystalline oxides' values were calculated beforehand in the DFT code, with the same PAW files. A threshold shift is the vacuum step of a blank, which is the same stack with a layer of HfO₂, less this stack's.", "check_against_measurements": "This method missed its check: for six elements, differences between mean shifts were 0.32 V off, where 0.25 was allowed and predicting no change gives 0.44. That supports a large change's direction, and not its size. The other quantities are unchecked. No measured shift was compared for Ce. No measured shift was compared for W.", "limits": "There is no silicon channel, gate metal or fixed charge, and the layer was put at the interface by hand. The potentials have no explicit long-range electrostatics. PET-MAD's energies favour large dipoles more than r²SCAN's do, so it probably exaggerates differences between layers. The slab's free faces can set its gap. The melt's height is fixed by an assumed volume for each oxide, which the added thickness mostly repeats.", "note": "This is one small glass. Its step scatters from glass to glass by 0.6 to 1.2 V, depending on the layer, so only the mean of many is a prediction. A state's shares are as the DFT code divides it among the atoms, and another division would give other shares.", "zero_of_the_shifts": "The blank only adds HfO₂ to HfO₂, which should shift nothing, yet its vacuum step lies 0.26 ± 0.05 V from that of the stack with no layer, for an unknown cause. So the zero of these shifts is unsure by about that much, and those from the blank were mostly more negative than the measured ones.", "threshold_shift_of_all_cells_V": {"mean": -0.465, "standard_error": 0.059, "cells": 124, "mean_from_the_stack_with_no_layer": -0.196}, "r2SCAN": {"vacuum_step_hafnia_less_silica_eV": -1.049, "slab_gap_eV": 1.169, "highest_filled_state_shares": {"O": 0.95, "Si": 0.0, "Hf": 0.05, "Ce": 0.0, "W": 0.0}, "lowest_empty_state_shares": {"O": 0.04, "Si": 0.0, "Hf": 0.0, "Ce": 0.96, "W": 0.0}, "threshold_shift_V": 0.033, "largest_force_left_eV_per_angstrom": 0.112, "dopants": {"Ce": {"effective_coordination_number": 4.64, "oxygen_bond_angstrom": 2.222, "share_of_its_oxygens_on_Si": 0.35, "share_of_its_oxygens_on_Hf": 0.41}, "W": {"effective_coordination_number": 5.13, "oxygen_bond_angstrom": 1.872, "share_of_its_oxygens_on_Si": 0.0, "share_of_its_oxygens_on_Hf": 0.76}}, "Si_O_Si_bridges": 44, "oxygens_on_one_Si": 8, "O_O_bonds": 0}, "structure_from_the_learned_potentials": {"cell_angstrom": [10.5, 10.5, 30.0], "elements": "O Si O O O Si Si Si Si O O Si O O O O Si O O O O O O Si O Si O O O O O Si O O O O Si O O Si O O Si O Si Si O O O Si Si Si Si O Si Si O Si O O O Si Si O O O O O O O O O O Hf O O O Hf Hf Hf O O O Hf O O O O Hf Hf Hf Hf O Hf Hf O O O O O Hf Hf O O O Hf Hf Hf O O O O O O O Hf O O O O O O O Hf O O Hf Hf Hf O O Hf O O O O Hf O O O O O O Hf Ce W O W O O O O O O O O O W O O O O Ce O Ce Ce O O W O O O", "tags": "1001110111111100000110001101011101111010101110000101000111010000011100012222111221212111111121221122212122212222111211122112121221112211221122121111111111111111111111111111", "positions_angstrom": [[5.368, 8.852, 9.47], [4.524, 10.298, 5.818], [1.972, 4.996, 6.364], [3.314, 0.034, 9.755], [1.62, 4.931, 10.433], [3.751, 3.062, 12.36], [3.104, 3.962, 6.934], [2.335, 5.173, 13.691], [6.264, 7.736, 10.257], [0.907, 8.757, 10.196], [9.853, 4.304, 11.737], [0.661, 9.669, 11.535], [3.486, 1.556, 11.802], [7.381, 4.559, 10.845], [4.598, 0.019, 7.456], [3.506, 0.895, 5.154], [0.924, 6.164, 6.829], [7.426, 4.479, 6.211], [9.435, 8.549, 8.528], [2.251, 8.46, 15.125], [5.377, 6.99, 11.4], [1.912, 10.171, 6.759], [0.801, 6.593, 8.398], [9.848, 1.529, 6.162], [1.154, 5.904, 12.826], [0.445, 5.454, 11.404], [3.828, 8.836, 5.594], [7.081, 0.493, 11.929], [4.62, 3.964, 6.267], [3.808, 5.759, 13.287], [3.988, 3.973, 11.009], [0.04, 7.643, 9.388], [3.237, 8.404, 8.112], [8.541, 6.318, 12.648], [3.882, 9.526, 19.165], [1.671, 9.212, 12.707], [2.519, 1.178, 10.552], [7.57, 10.186, 7.411], [7.714, 3.999, 13.409], [2.565, 8.672, 6.638], [9.576, 9.664, 11.997], [9.697, 3.078, 6.569], [8.343, 4.773, 12.147], [4.996, 2.873, 13.369], [4.914, 6.911, 12.963], [2.15, 1.126, 6.037], [9.974, 0.565, 7.475], [9.91, 5.659, 6.445], [6.497, 2.114, 6.798], [2.826, 4.036, 9.861], [7.138, 0.727, 6.227], [8.145, 10.04, 11.195], [8.919, 4.444, 6.917], [8.658, 4.427, 8.535], [4.135, 9.626, 8.74], [7.265, 4.969, 9.288], [7.478, 8.562, 10.951], [2.875, 9.172, 13.831], [6.092, 4.233, 8.413], [1.088, 0.663, 11.071], [2.488, 2.455, 6.933], [8.942, 10.105, 8.293], [6.124, 3.7, 6.87], [1.508, 7.546, 6.155], [8.492, 1.073, 5.383], [6.906, 6.578, 9.284], [8.629, 0.186, 9.772], [10.132, 6.634, 10.604], [3.309, 4.565, 8.399], [6.03, 0.002, 5.282], [0.724, 1.404, 5.305], [2.286, 2.51, 9.68], [3.504, 2.833, 23.028], [5.254, 3.95, 23.309], [0.007, 5.36, 22.827], [5.247, 5.321, 24.778], [5.555, 0.169, 16.237], [3.211, 0.466, 20.694], [8.9, 8.168, 19.569], [7.007, 1.367, 24.418], [7.004, 0.11, 22.836], [9.94, 6.874, 15.636], [1.753, 0.071, 24.79], [5.256, 2.93, 19.184], [7.001, 8.084, 23.019], [5.256, 9.371, 21.252], [1.997, 7.12, 17.621], [2.211, 2.132, 20.276], [3.021, 5.457, 17.173], [8.699, 2.882, 19.247], [10.39, 5.451, 20.685], [10.016, 1.207, 16.479], [3.492, 5.361, 22.827], [7.078, 5.398, 20.713], [8.758, 3.949, 23.312], [8.751, 5.324, 24.779], [1.97, 9.378, 21.192], [1.763, 4.756, 21.022], [8.759, 0.071, 24.788], [5.254, 0.072, 24.792], [5.252, 9.202, 23.319], [1.734, 8.56, 19.334], [3.501, 0.109, 22.835], [1.847, 0.104, 18.993], [0.006, 2.834, 23.029], [3.498, 6.612, 24.412], [1.754, 3.951, 23.315], [6.983, 0.298, 20.669], [0.006, 0.112, 22.831], [0.0, 8.086, 23.022], [5.258, 2.514, 24.838], [1.746, 7.764, 24.842], [10.377, 8.793, 18.193], [6.779, 9.087, 19.268], [5.099, 1.403, 20.607], [3.505, 1.364, 24.418], [5.526, 6.745, 20.72], [8.404, 1.588, 20.698], [6.779, 1.501, 18.746], [1.757, 2.514, 24.846], [5.252, 7.762, 24.84], [9.878, 4.655, 18.859], [1.561, 1.136, 16.737], [6.999, 6.614, 24.408], [3.614, 0.088, 14.072], [6.997, 5.36, 22.823], [3.62, 5.462, 20.719], [8.752, 9.202, 23.315], [0.006, 1.363, 24.419], [8.582, 9.402, 21.04], [5.231, 4.154, 21.122], [0.603, 8.329, 16.245], [7.008, 2.835, 23.025], [8.748, 7.764, 24.839], [10.433, 1.942, 18.489], [8.779, 4.143, 21.146], [1.75, 9.202, 23.316], [3.5, 8.085, 23.028], [0.318, 7.331, 20.132], [7.655, 5.348, 16.139], [1.751, 5.322, 24.789], [8.755, 2.514, 24.845], [6.976, 4.092, 19.194], [0.0, 6.616, 24.412], [10.052, 4.502, 16.557], [1.917, 1.947, 18.328], [8.611, 6.673, 20.894], [6.56, 6.531, 17.058], [8.567, 2.852, 17.143], [8.232, 0.293, 16.994], [7.04, 1.886, 14.961], [7.57, 6.655, 18.601], [1.799, 3.831, 17.655], [3.738, 1.959, 18.208], [4.189, 8.335, 13.255], [7.061, 9.296, 13.94], [4.0, 4.695, 18.866], [6.749, 1.336, 16.725], [5.773, 2.99, 16.948], [5.0, 5.594, 16.37], [3.273, 7.298, 20.032], [2.16, 5.249, 15.308], [6.18, 4.08, 14.81], [6.987, 7.98, 16.24], [8.227, 7.684, 14.161], [5.69, 0.408, 13.643], [5.104, 7.346, 18.085], [10.421, 2.909, 15.433], [5.111, 8.299, 19.673], [10.218, 9.911, 15.517], [2.451, 3.63, 13.162], [6.16, 6.482, 13.903]]}, "structure_after_r2SCAN": {"cell_angstrom": [10.5, 10.5, 30.0], "elements": "O Si O O O Si Si Si Si O O Si O O O O Si O O O O O O Si O Si O O O O O Si O O O O Si O O Si O O Si O Si Si O O O Si Si Si Si O Si Si O Si O O O Si Si O O O O O O O O O O Hf O O O Hf Hf Hf O O O Hf O O O O Hf Hf Hf Hf O Hf Hf O O O O O Hf Hf O O O Hf Hf Hf O O O O O O O Hf O O O O O O O Hf O O Hf Hf Hf O O Hf O O O O Hf O O O O O O Hf Ce W O W O O O O O O O O O W O O O O Ce O Ce Ce O O W O O O", "tags": "1001110111111100000110001101011101111010101110000101000111010000011100012222111221212111111121221122212122212222111211122112121221112211221122121111111111111111111111111111", "positions_angstrom": [[5.397, 8.875, 9.434], [4.524, 10.298, 5.818], [1.972, 4.996, 6.364], [3.321, 0.023, 9.773], [1.551, 4.899, 10.369], [3.696, 3.093, 12.328], [3.104, 3.962, 6.934], [2.244, 5.246, 13.577], [6.265, 7.749, 10.23], [0.873, 8.702, 10.228], [9.802, 4.24, 11.671], [0.62, 9.673, 11.516], [3.429, 1.575, 11.791], [7.322, 4.49, 10.83], [4.598, 0.019, 7.456], [3.506, 0.895, 5.154], [0.924, 6.164, 6.829], [7.426, 4.479, 6.211], [9.435, 8.549, 8.528], [2.183, 8.513, 15.101], [5.314, 7.058, 11.349], [1.912, 10.171, 6.759], [0.801, 6.593, 8.398], [9.848, 1.529, 6.162], [1.041, 5.927, 12.717], [0.356, 5.416, 11.314], [3.828, 8.836, 5.594], [7.047, 0.553, 11.839], [4.62, 3.964, 6.267], [3.677, 5.885, 13.156], [3.941, 3.992, 10.98], [0.01, 7.624, 9.375], [3.237, 8.404, 8.112], [8.467, 6.26, 12.568], [3.658, 9.651, 18.927], [1.625, 9.235, 12.69], [2.489, 1.173, 10.524], [7.57, 10.186, 7.411], [7.737, 3.953, 13.413], [2.565, 8.672, 6.638], [9.537, 9.681, 11.993], [9.697, 3.078, 6.569], [8.301, 4.704, 12.113], [4.962, 2.914, 13.3], [4.833, 6.991, 12.902], [2.15, 1.126, 6.037], [9.974, 0.565, 7.475], [9.91, 5.659, 6.445], [6.497, 2.114, 6.798], [2.785, 4.028, 9.833], [7.138, 0.727, 6.227], [8.121, 10.067, 11.172], [8.919, 4.444, 6.917], [8.658, 4.427, 8.535], [4.135, 9.626, 8.74], [7.261, 4.957, 9.286], [7.47, 8.574, 10.951], [2.813, 9.233, 13.821], [6.092, 4.233, 8.413], [1.048, 0.651, 11.01], [2.488, 2.455, 6.933], [8.942, 10.105, 8.293], [6.124, 3.7, 6.87], [1.508, 7.546, 6.155], [8.492, 1.073, 5.383], [6.921, 6.57, 9.3], [8.642, 0.194, 9.763], [10.025, 6.581, 10.524], [3.309, 4.565, 8.399], [6.03, 0.002, 5.282], [0.724, 1.404, 5.305], [2.268, 2.497, 9.643], [3.299, 3.008, 22.808], [5.049, 4.124, 23.089], [-0.198, 5.534, 22.607], [5.042, 5.495, 24.558], [5.439, 0.123, 16.241], [3.048, 0.583, 20.477], [8.706, 8.298, 19.384], [6.802, 1.541, 24.199], [6.8, 0.285, 22.617], [9.798, 6.952, 15.453], [1.548, 0.245, 24.571], [5.056, 3.072, 18.994], [6.797, 8.258, 22.8], [5.013, 9.539, 21.021], [1.777, 7.201, 17.477], [2.097, 2.282, 20.028], [2.882, 5.611, 17.002], [8.516, 3.023, 19.024], [10.196, 5.607, 20.479], [9.901, 1.293, 16.234], [3.288, 5.535, 22.608], [6.886, 5.542, 20.488], [8.553, 4.123, 23.092], [8.546, 5.498, 24.559], [1.772, 9.534, 20.981], [1.563, 4.898, 20.809], [8.555, 0.246, 24.569], [5.05, 0.246, 24.572], [5.047, 9.376, 23.099], [1.534, 8.714, 19.149], [3.296, 0.284, 22.615], [1.625, 0.258, 18.778], [-0.198, 3.008, 22.81], [3.293, 6.786, 24.193], [1.55, 4.126, 23.096], [6.818, 0.449, 20.468], [-0.199, 0.286, 22.611], [-0.204, 8.26, 22.803], [5.053, 2.688, 24.619], [1.542, 7.938, 24.622], [10.187, 8.907, 17.99], [6.562, 9.239, 19.063], [4.918, 1.558, 20.388], [3.301, 1.539, 24.199], [5.333, 6.897, 20.499], [8.249, 1.727, 20.473], [6.612, 1.626, 18.567], [1.552, 2.688, 24.626], [5.047, 7.936, 24.621], [9.683, 4.804, 18.638], [1.421, 1.254, 16.51], [6.794, 6.789, 24.188], [3.513, 0.166, 14.067], [6.792, 5.534, 22.603], [3.414, 5.609, 20.52], [8.548, 9.376, 23.095], [-0.198, 1.537, 24.199], [8.38, 9.554, 20.826], [5.044, 4.312, 20.907], [0.445, 8.397, 16.099], [6.804, 3.009, 22.805], [8.543, 7.938, 24.62], [10.27, 2.144, 18.216], [8.579, 4.292, 20.909], [1.545, 9.376, 23.096], [3.295, 8.259, 22.809], [0.119, 7.479, 19.946], [7.522, 5.472, 16.052], [1.546, 5.496, 24.57], [8.551, 2.689, 24.626], [6.78, 4.213, 18.965], [-0.205, 6.79, 24.193], [9.922, 4.587, 16.36], [1.766, 2.089, 18.099], [8.421, 6.82, 20.717], [6.384, 6.662, 16.897], [8.366, 2.968, 16.884], [8.158, 0.351, 16.9], [6.914, 1.795, 14.835], [7.346, 6.783, 18.469], [1.638, 3.972, 17.447], [3.583, 2.097, 17.939], [4.153, 8.441, 13.226], [6.924, 9.336, 13.765], [3.824, 4.819, 18.679], [6.635, 1.309, 16.622], [5.638, 3.018, 16.728], [4.868, 5.661, 16.201], [3.078, 7.444, 19.844], [2.016, 5.37, 15.172], [6.17, 4.051, 14.812], [6.879, 8.09, 16.08], [8.104, 7.732, 13.98], [5.566, 0.45, 13.494], [4.88, 7.486, 17.851], [10.273, 2.994, 15.203], [4.904, 8.437, 19.463], [10.103, 9.985, 15.312], [2.41, 3.684, 13.126], [6.075, 6.536, 13.828]]}, "run_times": ["melt and quench of 2 cells with the learned potential PET-MAD, 64 runs (172 atoms): 3,196 to 5,453 s each on 4 vCPUs (AMD EPYC).", "r²SCAN relaxation, 128 runs (172 atoms): 432 to 8,788 s each on 16 vCPUs (AMD EPYC, Intel Xeon).", "HSE06 single point, 4 runs (172 atoms): 599 to 1,943 s each on 16 vCPUs (AMD EPYC, Intel Xeon)."]}